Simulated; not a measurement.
{"formula": "Cs2ReI4Br2", "space_group": "C2/m", "property": "refractive index and optical absorption", "method": {"name": "r²SCAN+rVV10 by independent particles, moved to HSE06's gap, without excitons, local fields, phonons or spin–orbit coupling", "program": "dft", "known_error": "We have no test on magnets, and in our tests on 54 other crystals with direct gaps over 1.2 eV, it missed the refractive index measured below the gap by 3% on average."}, "notes": ["Spin–orbit coupling, which is left out, may change the gap and this spectrum.", "The onsets share the error of HSE06's gap. In our one test on a magnet of a 4d or 5d metal HSE06's gap was about 2 eV wider than the measured one, and in 44 magnetic insulators of 3d metals it missed by 0.7 eV on average.", "The remaining notes are on the crystal's structure and ground state.", "Without a U, the gap in r²SCAN+rVV10 of a compound with moments on an open d shell can be several times too narrow.", "With spin–orbit coupling a gap in r²SCAN+rVV10 is usually too narrow, so it needn't be nearer the real one than the gap without.", "The magnetic orders were compared without spin–orbit coupling, which is strong on Re, and can change which is lowest.", "r²SCAN+rVV10 can choose the wrong magnetic order, or give one to a crystal that really has none."], "structure": {"cell": {"a": 13.652, "b": 7.847, "c": 6.794, "beta": 105.48}, "sites": [["Cs", "4i", 0.3559, 0, 0.2196], ["Re", "2a", 0, 0, 0], ["I", "8j", 0.1105, 0.2449, 0.2518], ["Br", "4i", 0.1274, 0, 0.7927]], "relaxed_in": "r²SCAN+rVV10", "starting_structure": "a calculated one from the Alexandria database"}, "values": {"refractive_index_at_long_wavelengths": 2.15, "electronic_permittivity": 4.63, "refractive_index_at_589_nm": 2.39, "refractive_index_at_589_nm_by_polarisation": {"at 27° from a": 2.24, "at 42° from c": 2.4, "along b": 2.53}, "birefringence_at_long_wavelengths": 0.135, "birefringence_at_589_nm": 0.299, "abbe_number": null, "onset_of_direct_absorption_at_1_per_μm_eV": 2.41, "onset_above_band_gap_eV": 0.18, "onset_of_direct_absorption_at_10_per_μm_eV": 2.49, "direct_absorption_at_589_nm_per_μm": 0, "efficiency_of_an_ideal_solar_cell_0.5_μm_thick_by_direct_absorption_percent": 13.6}, "ground_state": {"method": "r²SCAN+rVV10", "program": "dft", "energy_above_hull_meV_per_atom": 40, "magnetic_order": "antiferromagnetic"}, "notes_on_the_results": {"notes": ["Every transition is moved up by 0.67 eV, which makes the least direct gap 2.27 eV, as in HSE06. The band gap in HSE06 is 2.23 eV, and without phonons nothing is absorbed between the two.", "The transition across r²SCAN+rVV10's least direct gap is forbidden or nearly so: its Kane energy 2|p|²/m is under 0.01 eV. The first transition at that point whose mean Kane energy is 1 eV or more lies 2.07 eV higher.", "Some polarisation reaches 1 per μm at 2.38 eV, and at 2.48 eV all of them do, a spread of 0.10 eV. The first polarisation lies at 24° from b and the last at 25° from a, 89° apart.", "Up to 9 eV, the mean ε₂, smoothed by 0.1 eV, has peaks of 2.6 at 2.6 eV, 3.4 at 4.0 eV and 4.7 at 8.2 eV.", "The mean index rises by 0.3627 from 656 to 486 nm, for an Abbe number of 3.8, which doesn't count, since the crystal absorbs at or near those wavelengths.", "Sunlight (AM1.5G) offers 10.1 mA/cm² above the band gap of 2.23 eV, of which a film 500 nm thick on a mirror, with no reflection at its front, absorbs 7.7. With only the radiative loss of a perfect absorber with that gap, a film's efficiency would be 13.6%.", "In a magnet one shift for all transitions is crude, and those within an ion's own shell, which colour many such crystals, are missing. Its magnetic order, with its orbitals, has less symmetry than the given structure, and so adds to any difference between polarisations. Domains, or warmth, would average that part out. If p, d or f levels of Re and I form a band edge, spin–orbit coupling mixes them, which can brighten a weak or forbidden transition, though not one that parity forbids, and can shrink the spread between polarisations."]}, "run_times": {"this_property": ["HSE06 single point with band energies (18 atoms, 12 k-points, bands at 7 k-points, spin-polarised): 78 s on 32 vCPUs (Intel Xeon).", "r²SCAN+rVV10 single point with independent-particle optics (18 atoms, 72 k-points, 36-point k-mesh for the optics, 242 bands, k·p interpolation between the k-points, spin-polarised): 2.8 min on 16 vCPUs (Intel Xeon).", "r²SCAN+rVV10 single point with independent-particle optics (18 atoms, 72 k-points, 1 k-point for the optics, 49 empty bands, spin-polarised): 1.8 min on 16 vCPUs (AMD EPYC).", "Together these used 1.9 vCPU-hours."]}}